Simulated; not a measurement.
{"formula": "C18H12O6Si", "space_group": "P-1", "property": "effective masses", "method": {"name": "r²SCAN+rVV10 without spin–orbit coupling or phonons, as the bare bands' conductivity masses, averaged over each edge's carriers at 300 K", "program": "The DFT code and BoltzTraP2 26.3.1"}, "notes": ["A carrier's mass is the harmonic mean over directions.", "The distance to the next band is the least at one k-point, among the states within 0.1 eV of the edge.", "A density-of-states mass gives the effective density of states at 300 K, and can lie under the conductivity mass where a band isn't parabolic.", "Values are capped at 50 mₑ. A heavier mass is only rough, and the interpolation's noise can make it far too light.", "The remaining notes are on the crystal's structure and ground state.", "In a crystal of molecules, the gap in r²SCAN+rVV10 was typically 35 to 45% narrower than by G₀W₀ in our tests."], "caution": "The crystal's structure or ground state is in some doubt; see the notes after the results.", "values": {"electron_mass_mₑ": 31, "electron_masses_by_direction_mₑ": {"at 14° from [1−1−1]": 20, "at 12° from [01−1]": 26, "at 13° from the normal to the bc plane": "over 50"}, "electron_density_of_states_mass_mₑ": 14, "effective_density_of_conduction_states_at_300_K_per_cm3": 1.3e+21, "conduction_bottom_at": "Γ", "distance_to_the_next_conduction_band_eV": 0.09, "hole_mass_mₑ": 9.0, "hole_masses_by_direction_mₑ": {"at 19° from [1−1−1]": 4.2, "at 16° from [111]": 15, "at 14° from [01−1]": 35}, "hole_density_of_states_mass_mₑ": 8.5, "effective_density_of_valence_states_at_300_K_per_cm3": 6.2e+20, "valence_top_at": "Γ", "distance_to_the_next_valence_band_eV": 0.01}, "structure": {"cell": {"a": 8.806, "b": 9.379, "c": 10.063, "alpha": 93.72, "beta": 108.62, "gamma": 104.02}, "sites": [["H", "2i", 0.0044, 0.127, 0.3071], ["H", "2i", 0.0407, 0.8967, 0.9418], ["H", "2i", 0.0265, 0.1811, 0.9242], ["H", "2i", 0.0641, 0.7195, 0.9814], ["H", "2i", 0.2472, 0.5631, 0.1205], ["H", "2i", 0.3282, 0.4722, 0.0122], ["H", "2i", 0.2697, 0.0401, 0.3109], ["H", "2i", 0.3215, 0.6157, 0.6212], ["H", "2i", 0.2884, 0.8412, 0.9103], ["H", "2i", 0.376, 0.5514, 0.404], ["H", "2i", 0.449, 0.5373, 0.194], ["H", "2i", 0.5132, 0.3101, 0.0652], ["Si", "2i", 0.2251, 0.3041, 0.1625], ["C", "2i", 0.0169, 0.207, 0.0279], ["C", "2i", 0.0481, 0.2706, 0.498], ["C", "2i", 0.0677, 0.8124, 0.4385], ["C", "2i", 0.0756, 0.2329, 0.3743], ["C", "2i", 0.0676, 0.4121, 0.7022], ["C", "2i", 0.1337, 0.4062, 0.5856], ["C", "2i", 0.1953, 0.3359, 0.3384], ["C", "2i", 0.2545, 0.5089, 0.5545], ["C", "2i", 0.284, 0.4706, 0.4307], ["C", "2i", 0.3227, 0.4864, 0.1189], ["C", "2i", 0.3092, 0.0963, 0.7583], ["C", "2i", 0.3741, 0.1853, 0.1819], ["C", "2i", 0.3622, 0.0667, 0.2597], ["C", "2i", 0.3852, 0.8672, 0.8638], ["C", "2i", 0.4022, 0.9848, 0.7886], ["C", "2i", 0.4754, -0.0157, 0.2731], ["C", "2i", 0.5012, 0.2165, 0.1228], ["C", "2i", 0.5021, 0.1404, 0.6489], ["O", "2i", 0.0555, 0.7212, 0.3185], ["O", "2i", 0.1016, 0.507, 0.8009], ["O", "2i", 0.1603, 0.9358, 0.4739], ["O", "2i", 0.1963, 0.1155, 0.7929], ["O", "2i", 0.377, 0.1905, 0.6788], ["O", "2i", 0.4333, 0.8026, 0.4295]], "relaxed_in": "r²SCAN+rVV10", "starting_structure": "a measured one from the Crystallography Open Database"}, "ground_state": {"method": "r²SCAN+rVV10", "program": "dft", "energy_above_hull_meV_per_atom": 324, "magnetic_order": "none"}, "notes_on_the_results": {"notes": ["Electrons, whose edge lies at Γ: 20.3 mₑ at 14° from [1−1−1], 26.1 at 12° from [01−1] and 110 at 13° from the normal to the bc plane, with a harmonic mean of 31.1. Their density-of-states mass, with all bands and valleys, is 13.6 mₑ. At the edge's own wavevector, the next band lies 0.19 eV higher. Among the states within 0.1 eV of the edge, that vertical distance falls to about 0.09 eV.", "The remaining notes are on the crystal's structure and ground state.", "The crystal's relaxation moved far from the starting structure.", "Its volume ends 8% smaller than in the measured structure from which it began. The calculation leaves out thermal and zero-point expansion."], "on_the_method": {"known_error": "We have no test on crystals of molecules or on bands as narrow as its electrons' and holes', whose masses depend strongly on the functional, and whose real carriers often hop as small polarons."}}, "run_times": {"this_property": ["r²SCAN+rVV10 single point with band energies, 5 runs (74 atoms, 12 k-points): from 21 s (bands at 42 k-points) to 3.1 min (bands at 320 k-points) on 16 vCPUs, summing to 7.4 min.", "BoltzTraP2, band interpolation and Boltzmann transport (74 atoms, 14 bands, 443 irreducible k-points): 6 s on 4 vCPUs (AMD EPYC).", "Together these used 2.0 vCPU-hours."]}}